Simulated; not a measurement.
{"formula": "La2NTe", "space_group": "P4/nmm", "property": "electric field gradients and quadrupole couplings", "method": {"name": "r²SCAN+rVV10", "program": "dft", "known_error": "In our tests on 74 crystals, 83 quadrupole couplings of various elements lay typically 10% from the measured ones, and within 25% four times in five, though small ones can be far off."}, "notes": ["The gradients are for atoms at rest. Vzz is the tensor's principal value of largest size. A coupling is the size of eQVzz/h, for the isotope's tabulated quadrupole moment Q (Stone, IAEA, INDC(NDS)-0833, 2021). A site's number counts its element's sites in the structure's order.", "Spin–orbit coupling is left out, which can move the gradients at and beside Te. In our tests it moved some heavy elements' by next to nothing, and Bi's in Bi₂Se₃ by over half."], "caution": "Some of these results are doubtful; see the notes after them.", "values": {"sites": {"La1": {"Vzz_1e21_V_per_m2": 15.4, "asymmetry": 0.0, "isotope": "139La", "quadrupole_coupling_size_MHz": 76.6, "highest_NQR_line_MHz": 16.4}, "La2": {"Vzz_1e21_V_per_m2": -16.4, "asymmetry": 0.0, "isotope": "139La", "quadrupole_coupling_size_MHz": 81.7, "highest_NQR_line_MHz": 17.5}, "N": {"Vzz_1e21_V_per_m2": -1.17, "asymmetry": 0.0, "Vzz_axis": "along c (towards a neighbouring La)", "isotope": "14N", "quadrupole_coupling_size_MHz": 0.578, "highest_NQR_line_MHz": 0.433}, "Te": {"Vzz_1e21_V_per_m2": -1.11, "asymmetry": 0.0}}}, "structure": {"origin_choice": 2, "cell": {"a": 4.729, "c": 9.417}, "sites": [["La", "2a", 0.75, 0.25, 0], ["La", "2c", 0.25, 0.25, 0.3331], ["N", "2c", 0.25, 0.25, 0.0933], ["Te", "2c", 0.25, 0.25, 0.6986]], "relaxed_in": "r²SCAN+rVV10", "starting_structure": "a guess, made by putting other elements into another crystal's structure, and relaxing or resizing it with learned potentials"}, "ground_state": {"method": "r²SCAN+rVV10", "program": "dft", "energy_above_hull_meV_per_atom": 0, "magnetic_order": "none"}, "notes_on_the_results": {"notes": ["By Löwdin's projections, N's p orbital along the axis of Vzz holds 1.38 electrons, and the two across it 1.36 each on average. These counts move charge from anions to cations, so they compare only between sites with like neighbours, and to about 0.03 electron. In our tests an imbalance of under 0.2 electron followed the gradient poorly.", "At La1, La2 and Te, a coarser mesh of k-points may change the gradient by up to a quarter, or by 0.04 × 10²¹ V/m² where it is small."]}, "run_times": {"this_property": ["r²SCAN+rVV10 single point with electric field gradients, 2 runs (8 atoms): 9 s (968 k-points) and 13 s (1,728 k-points) on 16 vCPUs (AMD EPYC).", "r²SCAN+rVV10 single point (8 atoms, 432 k-points): 26 s on 4 vCPUs (AMD EPYC).", "Together these used 7.6 vCPU-minutes."]}}